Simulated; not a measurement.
{"formula": "LiBa2Fe2N3", "space_group": "C2/c", "property": "electric field gradients and quadrupole couplings", "method": {"name": "r²SCAN", "program": "dft", "known_error": "In our tests on 74 crystals, none a known magnet or with a U, 83 quadrupole couplings lay typically 10% from the measured ones, but small ones can be far off, and in four salts with nearly degenerate d orbitals Fe's Mössbauer splittings were mostly 1.6 to 3 times too large."}, "notes": ["The gradients are for atoms at rest. Vzz is the tensor's principal value of largest size. A coupling is the size of eQVzz/h, for the isotope's tabulated quadrupole moment Q (Stone, IAEA, INDC(NDS)-0833, 2021). A site's number counts its element's sites in the structure's order.", "The gradients are those of the magnetic state, whose order, uneven filling of the orbitals or slight distortion can give a site a gradient or an asymmetry that the structure's symmetry forbids. Where it makes a site's atoms differ, the largest is given. An NQR line leaves out the hyperfine field of that order, which would split it.", "The remaining notes are on the crystal's structure and ground state.", "r²SCAN can choose the wrong magnetic order, or give one to a crystal that really has none."], "caution": "The crystal's structure or ground state is in some doubt; see the notes after the results.", "structure": {"cell": {"a": 6.877, "b": 11.785, "c": 6.779, "beta": 92.52}, "sites": [["Li", "4e", 0, 0.187, 0.25], ["Ba", "8f", 0.2461, 0.0689, 0.9018], ["Fe", "8f", 0.1347, 0.294, 0.6069], ["N", "4e", 0, 0.5991, 0.25], ["N", "8f", 0.1368, 0.1449, 0.5017]], "relaxed_in": "r²SCAN", "starting_structure": "a calculated one from the Materials Project"}, "values": {"sites": {"Li": {"Vzz_1e21_V_per_m2": -0.54, "asymmetry": 0.05, "isotope": "7Li", "quadrupole_coupling_size_MHz": 0.527, "highest_NQR_line_MHz": 0.263}, "Ba": {"Vzz_1e21_V_per_m2": -10.8, "asymmetry": 0.3, "isotope": "137Ba", "quadrupole_coupling_size_MHz": 61.7, "highest_NQR_line_MHz": 31.3}, "Fe": {"Vzz_1e21_V_per_m2": 9.76, "asymmetry": 0.72}, "N1": {"Vzz_1e21_V_per_m2": 1.18, "asymmetry": 0.27, "Vzz_axis": "at 88° to its shortest bond (to Fe)", "isotope": "14N", "quadrupole_coupling_size_MHz": 0.585, "highest_NQR_line_MHz": 0.478}, "N2": {"Vzz_1e21_V_per_m2": -1.48, "asymmetry": 0.13, "Vzz_axis": "at 29° to its shortest bond (to Fe)", "isotope": "14N", "quadrupole_coupling_size_MHz": 0.732, "highest_NQR_line_MHz": 0.573}}}, "ground_state": {"method": "r²SCAN", "program": "dft", "energy_above_hull_meV_per_atom": 0, "magnetic_order": "antiferromagnetic"}, "notes_on_the_results": {"notes": ["By Löwdin's projections, N1's p orbital along the axis of Vzz holds 1.41 electrons, and the two across it 1.43 each on average; N2's p orbital along the axis of Vzz holds 1.46 electrons, and the two across it 1.44 each on average. These counts move charge from anions to cations, so they compare only between sites with like neighbours, and to about 0.03 electron. In our tests an imbalance of under 0.2 electron followed the gradient poorly.", "The remaining notes are on the crystal's structure and ground state.", "Without a U, the gap in r²SCAN of a compound with moments on an open d shell can be several times too narrow."]}, "run_times": {"this_property": ["r²SCAN single point with electric field gradients (16 atoms, 144 k-points, spin-polarised): 37 s on 16 vCPUs (AMD EPYC).", "r²SCAN single point (16 atoms, 144 k-points, spin-polarised): 48 s on 16 vCPUs (AMD EPYC).", "Together these used 23 vCPU-minutes."]}}